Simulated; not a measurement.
{"film": "amorphous In–Ga–Zn oxide (In:Ga:Zn = 10:1:1)", "defect": "one added H", "method": "Plane-wave PAW DFT in VASP 6.6.1, with the potentials In_d, Ga_d_GW, Zn, O and H, at 450 eV, in a periodic amorphous cell of about 72 metal atoms, made self-consistent at the one k-point (¼, ¼, ¼). Each run begins with a rough one in PBEsol, which in a charged cell gives a BRMIX warning, as it starts from neutral atoms. Every run is a single point at a structure that r²SCAN relaxed in our DFT code, in a cell that a learned potential had quenched. A defect's structure is a minimum from a search about one site. It needn't be the lowest there, nor its charge the stable one. The cell has one defect for about 100 O, and a uniform background cancels any charge. Its O are matched to the perfect film's by the least movement, which also names any vacant site, and a distance from the defect is from the nearest of that site and its H. r²SCAN and LAK are meta-GGAs, and HSE06 is a screened hybrid. A quadrupole coupling, as NMR sees it, is C_Q = eQV_zz/h, where V_zz is the largest principal value in size of the electric field gradient at the nucleus, with the atoms at rest and no spin. η is that tensor's asymmetry, from 0 to 1, and near 1 the sign of C_Q means little. Q is 2.85783 for ²H, −25.58 for ¹⁷O, 772 for ¹¹⁵In, 107 for ⁷¹Ga and 122 for ⁶⁷Zn, in mb (Pyykkö, Mol. Phys. 116, 1328, 2018), the last good to 8%. The cores are frozen, so their polarisation is left out. The atoms described are any H, any hydroxyl's O, the nearest metal to any H on metal and, where electrons are trapped, the nearby metal or pair of metals whose spheres gain most s electrons in r²SCAN. Beside an H, those must also match the metals that hold the electrons in our DFT code. If that leaves no O or no metal, the most changed one is added, which is that within 4 Å whose 1s level the defect moves most, up or down. In, Ga and Zn count as bonded to O within 2.65, 2.35 and 2.5 Å, and to H within 2.45, 2.2 and 2.25, and H to O within 1.3.", "film's_making": "The film is modelled by 7 cubic, periodic and stoichiometric cells of 177 atoms, with no surface and no hydrogen of their own. A learned potential cooled each from a melt, at 30 K/ps from 1,900 to 700 K, at no pressure. Most compositions were cooled more slowly, but those like this one then tend to crystallise. 1 more of this film's cells was dropped for beginning to crystallise. r²SCAN relaxed the cells to zero pressure, though a cube keeps a shear stress of about 1 GPa, and aged them: it put a vacancy (neutral, and +2) or a proton at each O, or a hydride beside each metal atom, relaxed, undid that and relaxed again, and kept any form that was over 0.04 eV lower with no O–O or metal–metal bond. A wider search can still find lower ones. A sputtered or ALD film isn't made so, and its structure may differ.", "known_errors": "Against PySCF's r²SCAN with all electrons in 11 small molecules, the gradients at In, Ga and Zn were on average 10 to 12% too small with the usual potentials, and 2 to 4% with semicore ones, which free the next s and p shells. With either they were about 4% too small at O, and 3% too large at H. In four cells of amorphous InGaZnO₄, semicore potentials raised In's by 10%, Ga's by 9% and Zn's by 4%. No value here is corrected for that. In five defects' cells with the usual potentials, a cutoff of 600 eV or four k-points moved an element's in r²SCAN by under 1% on average. No larger cell was tried, and no second code has repeated a film.", "lab_check": "Against seven measured couplings of Zn, Ga and O in crystalline oxides and hydroxides, r²SCAN's median miss was 20%, which misses our bar of 15%, LAK's 20% and HSE06's 18%. r²SCAN's were 20 to 26% too small at three Ga, 43% at the one Zn, and up to 17% too large at three O. With semicore potentials, which we tried afterwards, its median miss was 18%. We found none at In or H, or in a film.", "series": "Quadrupole couplings: added H atoms in amorphous In–Ga–Zn oxide (In:Ga:Zn = 10:1:1)", "cell": {"name": "cell 3, site 114", "atoms_with_no_defect": "In60 Ga6 Zn6 O105", "side_Å": 13.24, "film's_density_g/cm³": 6.57}, "charge": "−1", "hydrogen_is": "H on metal", "atoms_within_4_Å_of_the_defect_or_described_below,_by_their_numbers_in_this_cell,_xyz_in_Å": "H 177: 0.00 0.00 0.00; In 6: -1.35 0.94 0.73; O 165: 0.66 2.15 1.15; O 113: -2.21 -0.91 1.15; In 7: 0.51 0.02 -2.62; O 123: 2.22 -1.01 1.14; O 173: 1.85 -1.16 -1.59; In 56: 1.12 -2.49 0.13; O 152: 0.07 1.97 -1.91; O 114: -1.60 -0.33 -2.24; In 29: 1.77 0.66 2.44; In 47: 1.55 2.63 -0.69; O 72: 0.10 -0.63 3.26; O 103: -0.43 -2.94 1.59; In 55: 3.35 -0.11 -0.46; O 130: -0.46 -3.28 -1.06; O 160: -3.00 1.78 -0.27; Ga 63: -1.48 -1.71 2.68; O 107: -2.07 1.42 2.76; O 148: 3.01 1.53 -1.71; In 30: -1.84 -2.37 -2.52", "about_this_form": ["This form came from a search for H on metal, which usually isn't the lowest at this charge: in r²SCAN a hydroxyl beside a metal–metal bond is often lower."], "nuclei": [{"nucleus": "²H of atom 177", "is": "an H on metal", "neighbours_(and_how_many_O_each_metal_has)": "In at 1.80 Å (4 O); nearest O at 2.53 and 2.65 Å", "C_Q_MHz": {"r²SCAN": 0.049, "LAK": 0.051, "HSE06": 0.049}, "η": {"r²SCAN": 0.05, "LAK": 0.05, "HSE06": 0.05}}, {"nucleus": "¹⁷O of atom 165", "is": "the most changed O within 4 Å", "neighbours_(and_how_many_O_each_metal_has)": "In at 2.10 Å (4 O), In at 2.15 Å (6 O), In at 2.26 Å (6 O), In at 2.39 Å (4 O)", "from_the_defect_Å": 2.53, "in_the_perfect_film": "In at 2.15 Å (4 O), In at 2.15 Å (4 O), In at 2.32 Å (6 O), In at 2.32 Å (6 O)", "moved_from_there_Å": 0.26, "in_the_perfect_film_in_r²SCAN": {"C_Q_MHz": -2.77, "η": 0.27}, "C_Q_MHz": {"r²SCAN": 2.17, "LAK": 2.1, "HSE06": 2.27}, "η": {"r²SCAN": 0.4, "LAK": 0.32, "HSE06": 0.43}}, {"nucleus": "¹¹⁵In of atom 6", "is": "the nearest metal to an H on metal", "neighbours": "O at 2.08, 2.11, 2.21 and 2.39 Å; H at 1.80 Å; nearest metal Ga at 3.29 Å", "from_the_defect_Å": 1.8, "in_the_perfect_film": "O at 2.05, 2.06, 2.13 and 2.15 Å; nearest metal Ga at 3.39 Å", "moved_from_there_Å": 0.35, "in_the_perfect_film_in_r²SCAN": {"C_Q_MHz": 192, "η": 0.14}, "C_Q_MHz": {"r²SCAN": -276, "LAK": -274, "HSE06": -292}, "η": {"r²SCAN": 0.63, "LAK": 0.62, "HSE06": 0.6}}], "other_atoms_within_4_Å": {"columns": "the atom (and its neighbours), its distance from the defect in Å, C_Q in MHz in the perfect film in r²SCAN, the same here in r²SCAN, LAK and HSE06, and η here in r²SCAN", "rows": ["O 113 (In2Ga) 2.65 5.10 4.88 4.61 5.07 0.33", "In 7 (5 O) 2.67 238 222 219 234 0.68", "O 123 (In4) 2.69 -1.80 2.02 1.93 2.09 0.86", "O 173 (In4, was In3) 2.70 -3.31 -3.25 -3.06 -3.41 0.42", "In 56 (6 O) 2.73 147 161 162 168 0.85", "O 152 (In3) 2.75 3.44 3.97 3.67 4.19 0.64", "O 114 (In3) 2.77 4.52 4.87 4.55 5.12 0.82", "In 29 (6 O) 3.09 -227 -225 -222 -237 0.83", "In 47 (4 O) 3.13 294 270 267 282 0.66", "O 72 (In3Ga) 3.32 1.79 2.08 2.03 2.11 0.72", "O 103 (In2Ga2) 3.37 1.43 1.44 1.36 -1.56 0.99", "In 55 (5 O) 3.38 88 117 117 124 0.41", "O 130 (In3Ga) 3.48 -1.49 1.27 1.11 1.44 0.86", "O 160 (In3Zn) 3.50 -2.39 -2.10 -2.00 -2.26 0.54", "Ga 63 (6 O) 3.51 18.8 22.9 23.1 23.4 0.38", "O 107 (In2Ga, was In3Ga) 3.74 3.53 4.26 4.10 4.38 0.47", "O 148 (In3) 3.79 4.84 4.88 4.56 5.13 0.44", "In 30 (6 O) 3.92 -233 -224 -223 -237 0.58"]}, "run_times": ["r²SCAN ground state, with core levels and field gradients, in VASP, 2 runs (177 to 178 atoms): 620 to 698 s each on 16 vCPUs (AMD EPYC).", "LAK ground state, with core levels and field gradients, in VASP (178 atoms): 936 s on 16 vCPUs (Intel Xeon).", "HSE06 ground state, with core levels and field gradients, in VASP (178 atoms): 3,545 s on 16 vCPUs (AMD EPYC)."]}